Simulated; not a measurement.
{"formula": "AgCrTeO6", "space_group": "Cc", "property": "effective masses", "method": {"name": "r²SCAN without spin–orbit coupling or phonons, as the bare bands' conductivity masses, averaged over each edge's carriers at 300 K", "program": "The DFT code and BoltzTraP2 26.3.1", "known_error": "We have no test on magnets or on bands as narrow as its holes', whose masses depend strongly on the functional, and whose real carriers often hop as small polarons."}, "notes": ["A carrier's mass is the harmonic mean over directions.", "The distance to the next band is the least at one k-point, among the states within 0.1 eV of the edge.", "The moments are held in their order, which a real crystal may have lost at 300 K. Another order, even of nearly the same energy, can halve or double a heavy mass.", "Coordinates of k are in the reciprocal axes of the conventional cell.", "The remaining notes are on the crystal's structure and ground state.", "r²SCAN can choose the wrong magnetic order, or give one to a crystal that really has none."], "caution": "Some of these results are doubtful; see the notes after them.", "structure": {"cell": {"a": 5.096, "b": 8.84, "c": 9.589, "beta": 93.42}, "sites": [["Ag", "4a", 0, 0.0018, 0], ["Cr", "4a", 0.0032, 0.3528, 0.2467], ["Te", "4a", 0.002, 0.3062, 0.7463], ["O", "4a", 0.1439, 0.4751, 0.8529], ["O", "4a", 0.1941, 0.1589, 0.8593], ["O", "4a", 0.1941, 0.2186, 0.354], ["O", "4a", 0.3037, 0.3389, 0.1313], ["O", "4a", 0.3068, 0.2781, 0.6369], ["O", "4a", 0.362, 0.0254, 0.1374]], "relaxed_in": "r²SCAN", "starting_structure": "a calculated one from the Open Quantum Materials Database"}, "values": {"electron_mass_mₑ": 1.8, "electron_masses_by_direction_mₑ": {"at 24° from the normal to the bc plane": 1.0, "at 4° from [10−1]": 2.1, "along b": 4.5}, "electron_density_of_states_mass_mₑ": 3.3, "effective_density_of_conduction_states_at_300_K_per_cm3": 1.5e+20, "conduction_bottom_at": "near k = (0.31, 0.71, −0.28)", "distance_to_the_next_conduction_band_of_its_spin_eV": 0.49, "hole_mass_mₑ": 7.5, "hole_masses_by_direction_mₑ": {"normal to the bc plane": 3.4, "along b": 15, "along c": 24}, "hole_density_of_states_mass_mₑ": 12, "effective_density_of_valence_states_at_300_K_per_cm3": 9.9e+20, "valence_top_at": "zone-boundary point k = (0.5, 0.5, −0.5)", "distance_to_the_next_valence_band_of_its_spin_eV": 0.06}, "ground_state": {"method": "r²SCAN", "program": "dft", "energy_above_hull_meV_per_atom": 59, "magnetic_order": "antiferromagnetic"}, "notes_on_the_results": {"notes": ["HSE06 puts the conduction bottom near k = (0.25, 0.75, −0.25), so the electrons' masses may differ from these.", "HSE06 puts the valence top near k = (0.25, 0.75, 0.25), so the holes' masses may differ from these.", "The gap of these bands, 0.31 eV, is well under HSE06's, 1.83, but HSE06 can overstate the gaps of such compounds, so either may be the nearer.", "The real crystal may be a metal, without these band edges.", "The remaining notes are on the crystal's structure and ground state.", "The crystal's relaxation began in space group P-31c with 18 atoms in the primitive cell, and didn't keep that symmetry.", "Without a U, the gap in r²SCAN of a compound with moments on an open d shell can be several times too narrow."]}, "run_times": {"this_property": ["r²SCAN single point with band energies, 6 runs (18 atoms, 180 k-points, spin-polarised): from 44 s (bands at 1 k-point) to 98 s (bands at 320 k-points) on 16 vCPUs (AMD EPYC), summing to 8.2 min.", "BoltzTraP2, band interpolation and Boltzmann transport (18 atoms, 8 bands, 653 irreducible k-points): 13 s on 4 vCPUs (Intel Xeon).", "Together these used 2.2 vCPU-hours."]}}